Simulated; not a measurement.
{"formula": "U3TaC4", "space_group": "P2/c", "property": "magnetic ground state among collinear orders", "method": {"name": "r²SCAN", "program": "dft", "known_error": "On compounds of Ce, Yb and the actinides in our tests, it told rightly whether a magnet has a net moment or is an antiferromagnet in 29 of 41, and gave moments to 30 of 43 that have no magnetic order. Its competing phases and elements may have used any of our builds. Put on one zero, their energies agreed within 0.13 meV per atom in nine of ten, but about one magnetic run in fifty ended in another state."}, "notes": ["The moments are spins alone, and a site's is that within a sphere whose radius is about 0.4 of its atom's shortest bond.", "A label such as U1 counts that element's sites, in the structure's order.", "The values with spin–orbit coupling rest on a further run, with no atom moved and the spins started along c. All the others leave it out. A small change in an actinide's spin doesn't show that the coupling matters little.", "The polarisation is averaged over about 0.1 eV.", "A partly filled 5f shell has several states in r²SCAN, and a calculation can end in one that is up to 0.1 eV per atom above the lowest, with another gap and another ranking of the magnetic orders. In our tests, r²SCAN's volumes for metals with moments on uranium ran from 4% too small to 7% too large. In our tests against measurement, r²SCAN bound uranium's carbides too weakly, by 0.05 to 0.3 eV per atom, and most where they have least carbon.", "The moments on uranium are the spins alone, without the orbital moment, which opposes the spin and is usually as large or larger. The real moments on uranium, and their order, may be quite different, and in many such metals they vanish.", "DFT can miss strong correlation in the 5f bands of uranium, so the real states at the Fermi level may be quite different.", "r²SCAN can give a metal moments that are too large, or that the real one lacks, and can choose the wrong order."], "caution": "Some of these results are doubtful; see the notes after them.", "values": {"magnetic_order": "ferromagnetic", "kind_of_order_is_decided_in_this_method": false, "net_moment_μB_per_formula_unit": 2.48, "magnetisation_T": 0.26, "site_moments_μB": {"U1": 1.06, "U2": 1.34, "U3": -0.41, "C1": -0.05, "C2": -0.05}, "with_spin_orbit": {"sizes_of_spin_moments_μB": {"U": {"from": 0.12, "to": 1.05}}, "net_spin_moment_μB_per_formula_unit": 2.13}, "without_it_on_the_same_k_points": {"sizes_of_spin_moments_μB": {"U": {"from": 0.43, "to": 1.33}}, "net_spin_moment_μB_per_formula_unit": 2.41}, "list_of_orders": [{"order": "parallel spins with another filling of the orbitals", "energy_meV_per_magnetic_atom": -5.4}, {"order": "parallel spins", "energy_meV_per_magnetic_atom": 0}, {"order": "spins opposed in none of the U1–U2 pairs at 3.31 Å, none of the U1–U1 pairs at 3.32 Å, none of the U2–U2 pairs at 3.42 Å, none of the U1–U2 pairs at 3.50 Å and all of the U1–U1 pairs at 6.00 Å (1.1 to 1.4 μB on only 2/3 of the U)", "energy_meV_per_magnetic_atom": 2.2}, {"order": "spins opposed in all of the U1–U2 pairs at 3.31 Å, half of the U1–U1 pairs at 3.32 Å, half of the U2–U2 pairs at 3.42 Å, all of the U1–U2 pairs at 3.50 Å and half of the U1–U1 pairs at 6.00 Å (0.8 to 1.4 μB on only 2/3 of the U)", "energy_meV_per_magnetic_atom": 18.6}]}, "structure": {"cell": {"a": 6.034, "b": 6.81, "c": 5.814, "beta": 108.97}, "sites": [["U", "2e", 0, 0.118, 0.25], ["U", "2e", 0, 0.6322, 0.25], ["U", "2f", 0.5, 0.374, 0.25], ["Ta", "2f", 0.5, 0.8817, 0.25], ["C", "4g", 0.2718, 0.3562, 0.5135], ["C", "4g", 0.2787, 0.1159, 0.0063]], "relaxed_in": "r²SCAN", "starting_structure": "a calculated one from the Alexandria database"}, "ground_state": {"method": "r²SCAN", "program": "dft", "energy_above_hull_meV_per_atom": 22}, "notes_on_the_results": {"notes": ["By their coarse meshes of k-points, the list's energies can be several meV off.", "The magnetic order is undecided, since the lowest states are too close to rank with confidence. One of them has opposed spins and no net moment, and the values are for another. The opposed moments on U are too small to count in the order's name, and over 0.5 μB they would make it ferrimagnetic.", "This is the lowest state found from 26 collinear starts. The list's distances and energies, per magnetic atom, are from rougher runs with fewer k-points, on the structure relaxed from parallel spins. With the two compared states relaxed and with the full k-points, the best other state lies 1.6 meV per magnetic atom higher. The list leaves out further states, from +19.4 up. The atoms that count as magnetic here are 2/3 of the U."]}}